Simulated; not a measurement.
{"formula": "BPO4", "space_group": "I-4", "property": "the electronic and static permittivities, Born charges and optical vibrations at Γ", "method": {"name": "the dielectric response, starting from the crystal as relaxed in r²SCAN+rVV10", "program": "our DFT code", "run_in": "r²SCAN+rVV10", "as_run": ["Our DFT code calculated the response to a field by perturbation theory in r²SCAN, and the vibrations at Γ from displacements in r²SCAN+rVV10, for the relaxed crystal."], "by_quantity": ["birefringence: r²SCAN, of the electrons alone, at long wavelengths; in size", "electronic permittivity: r²SCAN", "refractive index: r²SCAN, of the electrons alone, at long wavelengths"], "in_general": "Perturbation theory gives the electronic permittivity and, except in most magnets, the Born charges. Where it can't take the ground state's functional, another stands in. Harmonic vibrations give the ions' part. Against measurements, r²SCAN's electronic permittivity was typically 5% off (HSE06's 2%), at worst 31% high or 66% low, and the top frequency 3%. Across 120 crystals, r²SCAN's static permittivity was typically 4% off below 20, and 21% above. Our DFT code gives the electrons' response and force constants. A repeat uses VASP. Our own scripts take slopes where runs give only forces or Berry phases, impose symmetry and sum rules, find the modes, and apply Gonze and Lee's formulas."}, "notes": ["Our DFT code calculated the response to a field by perturbation theory in r²SCAN, and the vibrations at Γ from displacements in r²SCAN+rVV10, for the relaxed crystal."], "values": {"electronic_permittivity": "2.56 (in r²SCAN)", "static_permittivity": 4.8, "refractive_index": "1.6 (in r²SCAN)", "birefringence": "0.008 (in r²SCAN)", "lowest_optical_vibration_at_Γ_in_cm⁻¹": 248, "highest_vibration_at_Γ_without_the_longitudinal_shift_in_cm⁻¹": 1121, "highest_vibration_at_Γ_with_the_longitudinal_shift_in_cm⁻¹": 1273}, "structure": {"cell": {"a": 4.305, "c": 6.655}, "sites": [["B", "2a", 0, 0, 0], ["P", "2c", 0, 0.5, 0.25], ["O", "8g", 0.145, 0.2411, 0.1231]], "relaxed_in": "r²SCAN+rVV10", "starting_structure": "a measured one from the Crystallography Open Database"}, "notes_on_the_results": {"notes": ["Electronic permittivity ε∞, with the ions held: 2.55 in the plane of a and b and 2.58 along c, with a mean of 2.56. Well below the gap and above the vibrations, the mean gives a refractive index of 1.600, and the birefringence is 0.008, with the higher index for a field along c.", "Born charges in e, as means over directions: B +2.76, P +3.76, O −1.63 (principal values −2.81, −1.10 and −0.97).", "Static permittivity, with the ions free and the cell held: 4.62 in the plane of a and b and 5.15 along c, with a mean of 4.80. Of the 2.24 that the ions add to the mean, 0.48 comes from the vibration at 932 cm⁻¹ (kinetic energy 75% B and 18% O), 0.41 from that at 1075 cm⁻¹ (68% O and 32% P) and 0.40 from that at 619 cm⁻¹ (55% O, 30% P and 14% B). The lowest vibration that adds 0.1 or more is at 539 cm⁻¹ (68% O and 29% P), and adds 0.38. The polar vibrations' mean frequency, weighted by what each adds and taken over inverse squares, is 751 cm⁻¹. That leaves out those under 539 cm⁻¹, which together add only 0.09.", "Optical vibrations at Γ, without the longitudinal shift, in cm⁻¹: 248* (×2), 461, 500, 539*, 608*, 619* (×2), 920*, 932* (×2), 1052*, 1075* (×2), 1121. Those marked * are infrared-active. The lowest one's kinetic energy is 98% O, and the highest one's 100% O. With the field that a long polar wave brings, the highest frequency in any direction is 1273 cm⁻¹, and that vibration's kinetic energy is 56% O, 25% P and 20% B."]}, "run_times": {"this_calculation": ["Our DFT code, r²SCAN+rVV10 finite-difference Γ-point phonons with their ground state (6 atoms, 144 k-points): 1.7 min on 16 vCPUs (Intel Xeon).", "Our DFT code, r²SCAN DFPT permittivity and Born charges with their ground state (6 atoms, 144 k-points): 16 s on 4 vCPUs (AMD EPYC).", "Together these used 29 vCPU-minutes."]}}